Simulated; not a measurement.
{"formula": "CdSnP2", "space_group": "I-42d", "property": "sound speeds, the Debye temperature, and rough estimates of the thermal conductivity", "method": {"name": "Christoffel's equation for sound, starting from the crystal as relaxed in vdW-DF-cx", "program": "VASP 6.6.1", "run_in": "vdW-DF-cx", "by_quantity": ["Debye temperature, longitudinal speed of sound, transverse speed of sound: vdW-DF-cx, from the elastic constants"], "in_general": "The elastic constants, from strained cells in the ground state's own method, give the speeds and the Debye temperature. Cahill's model gives the conductivity of a glass, and Slack's formula a rough one for the crystal, with no scattering calculated and the anharmonicity guessed from Poisson's ratio. In our test on 51 measured crystals, with r²SCAN's elastic constants, Slack's was typically off by a factor of 2.6, either way. The ground state's own program gives the stresses. Our own scripts fit the elastic constants to them, and apply the published formulas."}, "structure": {"cell": {"a": 5.906, "c": 11.58}, "sites": [["Cd", "4a", 0, 0, 0], ["Sn", "4b", 0, 0, 0.5], ["P", "8d", 0.2544, 0.25, 0.125]], "relaxed_in": "vdW-DF-cx", "starting_structure": "a calculated one from the Materials Project"}, "values": {"longitudinal_sound_speed_of_a_polycrystal_in_km/s": 4.59, "shear_sound_speed_of_a_polycrystal_in_km/s": 2.43, "Debye_mean_of_the_sound_speeds_in_km/s": 2.69, "highest_sound_speed_in_any_direction_in_km/s": 4.89, "lowest_sound_speed_in_any_direction_in_km/s": 1.91, "acoustic_impedance_of_a_polycrystal_in_MRayl": 22.1, "Debye_temperature_from_the_elastic_constants_in_K": 273, "least_lattice_thermal_conductivity_at_300_K_by_Cahill's_model_in_W/(m_K)": 0.57, "lattice_thermal_conductivity_at_300_K_by_Slack's_formula_in_W/(m_K)": 3.4}, "notes_on_the_results": {"notes": ["Sound, from the elastic constants by VASP's vdW-DF-cx: in a polycrystal 4.59 km/s lengthwise and 2.43 in shear, from a bulk modulus of 63.5 GPa, a shear modulus of 28.4 GPa and a density of 4.82 g/cm³. Its acoustic impedance is 22.1 MRayl.", "The three waves' speeds in km/s are 4.27, 2.84 and 2.82 along a; 4.23, 2.84 and 2.84 along c. Over all directions they range from 1.91 to 4.89.", "Debye temperature: 273 K, from a mean speed of 2.69 km/s, which is over the single crystal's directions and weights the slowest waves most.", "Cahill's model gives 0.57 W/(m K) at 300 K for the conductivity that its lattice would have as a glass, which is roughly the least that it could have.", "Slack's formula gives 3.4 W/(m K) at 300 K, for 8 atoms in the primitive cell and a Grüneisen parameter of 1.81, which is only guessed from Poisson's ratio, 0.31. No scattering of phonons was calculated."]}, "run_times": {"this_calculation": ["The learned potential PET-OMat, finite-difference Hessian to precondition DFT's relaxation, 4 runs (8 atoms): 17 to 19 s each on 4 vCPUs (AMD EPYC), summing to 72 s.", "VASP, vdW-DF-cx relaxation in a fixed cell for the elastic constants, 4 runs (8 atoms, 12×12×12 k-mesh, 3 steps): 10 to 24 min each on 16 vCPUs (AMD EPYC), summing to 65 min.", "Together these used 18 vCPU-hours."]}}